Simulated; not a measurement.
{"formula": "Y3Ga5O12", "space_group": "Ia-3d", "property": "sound speeds, the Debye temperature, and rough estimates of the thermal conductivity", "method": {"name": "Christoffel's equation for sound, starting from the crystal as relaxed in vdW-DF-cx", "program": "VASP 6.6.1", "run_in": "vdW-DF-cx", "by_quantity": ["Debye temperature, longitudinal speed of sound, transverse speed of sound: vdW-DF-cx, from the elastic constants"], "in_general": "The elastic constants, from strained cells in the ground state's own method, give the speeds and the Debye temperature. Cahill's model gives the conductivity of a glass, and Slack's formula a rough one for the crystal, with no scattering calculated and the anharmonicity guessed from Poisson's ratio. In our test on 51 measured crystals, with r²SCAN's elastic constants, Slack's was typically off by a factor of 2.6, either way. The ground state's own program gives the stresses. Our own scripts fit the elastic constants to them, and apply the published formulas."}, "structure": {"cell": {"a": 12.292}, "sites": [["Y", "24c", 0.125, 0, 0.25], ["Ga", "16a", 0, 0, 0], ["Ga", "24d", 0.375, 0, 0.25], ["O", "96h", 0.0271, 0.0567, 0.6501]], "relaxed_in": "vdW-DF-cx", "starting_structure": "a measured one from the Crystallography Open Database"}, "values": {"longitudinal_sound_speed_of_a_polycrystal_in_km/s": 6.96, "shear_sound_speed_of_a_polycrystal_in_km/s": 3.81, "Debye_mean_of_the_sound_speeds_in_km/s": 4.25, "highest_sound_speed_in_any_direction_in_km/s": 7.02, "lowest_sound_speed_in_any_direction_in_km/s": 3.69, "acoustic_impedance_of_a_polycrystal_in_MRayl": 40.2, "Debye_temperature_from_the_elastic_constants_in_K": 559, "least_lattice_thermal_conductivity_at_300_K_by_Cahill's_model_in_W/(m_K)": 1.27, "lattice_thermal_conductivity_at_300_K_by_Slack's_formula_in_W/(m_K)": 3.1}, "notes_on_the_results": {"notes": ["Sound, from the elastic constants by VASP's vdW-DF-cx: in a polycrystal 6.96 km/s lengthwise and 3.81 in shear, from a bulk modulus of 168 GPa, a shear modulus of 83.8 GPa and a density of 5.77 g/cm³. Its acoustic impedance is 40.2 MRayl.", "The three waves' speeds in km/s are 6.87, 3.90 and 3.90 along a. Over all directions they range from 3.69 to 7.02.", "Debye temperature: 559 K, from a mean speed of 4.25 km/s, which is over the single crystal's directions and weights the slowest waves most.", "Cahill's model gives 1.27 W/(m K) at 300 K for the conductivity that its lattice would have as a glass, which is roughly the least that it could have.", "Slack's formula gives 3.1 W/(m K) at 300 K, for 80 atoms in the primitive cell and a Grüneisen parameter of 1.69, which is only guessed from Poisson's ratio, 0.29. No scattering of phonons was calculated."]}, "run_times": {"this_calculation": ["The learned potential PET-OMat, finite-difference Hessian to precondition DFT's relaxation, 2 runs (80 atoms): 37 s each on 4 vCPUs (AMD EPYC).", "VASP, vdW-DF-cx relaxation in a fixed cell for the elastic constants, 2 runs (80 atoms, 3×3×3 k-mesh): 91 min (7 steps) and 2.2 h (6 steps) on 32 vCPUs.", "Together these used 119 vCPU-hours."]}}